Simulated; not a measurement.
{"formula": "AlN", "space_group": "F-43m", "property": "band gap under pressure", "method": {"name": "r²SCAN, from cells of slightly less and more volume with the shape and atoms relaxed, at 0 K", "program": "dft", "known_error": "In our tests of r²SCAN on nine mostly stiff crystals without moments, the gap's dE/d ln V was on average 1.0 eV from the measured one and its dE/dP 7 meV per GPa, though a soft crystal's error per GPa can be many times that."}, "notes": ["The remaining notes are on the crystal's structure and ground state.", "The gap in r²SCAN is typically 20 to 30% too narrow, by our tests."], "caution": "Some of these results are doubtful; see the notes after them.", "values": {"gap_slope_with_pressure_meV_per_GPa": 4.0, "gap_slope_with_log_volume_eV": -0.83, "least_direct_gap_slope_with_log_volume_eV": -9.3, "hydrostatic_bulk_modulus_GPa": 211}, "measured": ["Measured on AlN (P63mc): bulk modulus 201 GPa (ceramic, hot pressed, 1% porosity).", "Measured on AlN (wurtzite, P63mc): bulk modulus 207.9 GPa.", "Measured on AlN (4-coordinated, P63mc): bulk modulus 194 GPa.", "Measured on AlN (wurtzite, P63mc): pressure slope of the gap 49 meV/GPa."], "structure": {"cell": {"a": 4.37}, "sites": [["Al", "4a", 0, 0, 0], ["N", "4c", 0.25, 0.25, 0.25]], "relaxed_in": "r²SCAN", "starting_structure": "a calculated one from the Materials Cloud three-dimensional crystals database, as copied in the data set Massive Atomic Diversity"}, "ground_state": {"method": "r²SCAN", "program": "dft", "energy_above_hull_meV_per_atom": 24, "band_gap_eV": 3.94, "magnetic_order": "none"}, "notes_on_the_results": {"notes": ["With 2% less and more volume (steps of 0.02 in ln V), and the shape and atoms relaxed, the pressure changes by +4.37 and −4.05 GPa, which is a bulk modulus of 211 GPa.", "The r²SCAN gap changes by +16 meV when squeezed and by −17 meV when stretched, so dE/d ln V is −0.83 eV and dE/dP is 4.0 meV per GPa.", "The least direct gap changes by +187 meV when squeezed and by −185 meV when stretched, so its dE/d ln V is −9.30 eV and its dE/dP is 44.2 meV per GPa.", "A slope of under 1 eV in the volume is within the method's error, so even its sign is unsure.", "The remaining notes are on the crystal's structure and ground state.", "The crystal lies 24 meV per atom above another structure of this formula, a measured one (COD 9008860) in space group P6_3mc."]}, "run_times": {"this_property": ["r²SCAN relaxation in a fixed cell, 3 runs (2 atoms, 12×12×12 k-mesh, 1 step): 1 to 2 s each on 4 vCPUs, summing to 5 s.", "r²SCAN single point with band energies, 3 runs (2 atoms, 432 k-points, bands at 51 k-points): 1 to 2 s each on 4 vCPUs, summing to 4 s.", "Together these used 36 vCPU-seconds."]}}